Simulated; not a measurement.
{"formula": "CaCdFeF6", "space_group": "P4_2nm", "property": "band gap", "method": {"name": "HSE06, without phonons or spin–orbit coupling", "program": "dft", "known_error": "In our tests on 44 magnetic insulators of 3d metals, HSE06 missed the measured gap, mostly an edge of absorption, by 0.7 eV on average, and was usually too wide."}, "notes": ["The least direct gap is taken within one spin.", "Excitations within a partly filled d shell can absorb light far below this gap.", "The remaining notes are on the crystal's structure and ground state.", "r²SCAN+U can choose the wrong magnetic order, or give one to a crystal that really has none."], "caution": "The crystal's structure or ground state is in some doubt; see the notes after the results.", "values": {"band_gap_eV": 2.67, "gap_type": "between opposite spins", "valence_top_at": "A", "conduction_bottom_at": "Γ", "least_direct_gap_eV": 2.83, "least_direct_gap_at": "Γ", "sizes_of_the_largest_moments_within_atomic_spheres_μB": {"Fe": 3.49}}, "structure": {"cell": {"a": 4.996, "c": 10.363}, "sites": [["Ca", "2a", 0, 0, 0], ["Cd", "2a", 0, 0, 0.3316], ["Fe", "2a", 0, 0, 0.6659], ["F", "4c", 0.1867, 0.1867, 0.5067], ["F", "4c", 0.1897, 0.1897, 0.8247], ["F", "4c", 0.212, 0.212, 0.1666]], "relaxed_in": "r²SCAN+U (U = 2.5 eV on Fe)", "starting_structure": "a calculated one from the Alexandria database"}, "ground_state": {"method": "r²SCAN+U", "program": "dft", "energy_above_hull_meV_per_atom": 52, "band_gap_eV": 2.01, "magnetic_order": "ferromagnetic", "kind_of_order_is_decided_in_this_method": false}, "notes_on_the_results": {"notes": ["The valence top is in the minority spin, and the conduction bottom in the other.", "The remaining notes are on the crystal's structure and ground state.", "The magnetic order is undecided, since the lowest states are too close to rank with confidence.", "The gap depends on the order: in r²SCAN+U and on the same k-points, another state, with opposed spins and no net moment, has a gap that is 0.11 eV wider."]}, "run_times": {"this_property": ["HSE06 single point with band energies (18 atoms, 36 k-points, bands at 4 k-points, spin-polarised): 58 s on 16 vCPUs (Intel Xeon)."]}}